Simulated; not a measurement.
{"formula": "NiRhSi2", "space_group": "P4mm", "property": "plasma frequency and Fermi velocity", "method": {"name": "r²SCAN", "program": "The DFT code and BoltzTraP2 26.3.1", "known_error": "In our tests on 28 metals, its plasma frequencies missed the measured ones by 13% in the median and were mostly too high, most of all in the magnets Fe and FeSn, at 1.7 and 2.6 times the measured."}, "notes": ["BoltzTraP2 interpolated the bands from 360 irreducible k-points. The sums over the Fermi surface are at 300 K, without spin–orbit coupling. The plasma frequency is Drude's, unscreened. All electrons are taken to have one mean free path λ, which isn't calculated. Correlations that make electrons heavier are left out."], "structure": {"cell": {"a": 3.176, "c": 4.914}, "sites": [["Ni", "1a", 0, 0, 0], ["Rh", "1b", 0.5, 0.5, 0.3424], ["Si", "1a", 0, 0, 0.5325], ["Si", "1b", 0.5, 0.5, 0.842]], "relaxed_in": "r²SCAN", "starting_structure": "a calculated one from the Alexandria database"}, "values": {"plasma_frequency_eV": 4.73, "rms_fermi_velocity_1e5_m_per_s": 5.98, "resistivity_times_mean_free_path_1e-16_ohm_m2": 13.6, "lowest_plasma_frequency_eV": 4.51, "highest_plasma_frequency_eV": 5.14, "resistivity_times_mean_free_path_along_best_axis_1e-16_ohm_m2": 12.6, "resistivity_times_mean_free_path_along_worst_axis_1e-16_ohm_m2": 14.3}, "ground_state": {"method": "r²SCAN", "program": "dft", "energy_above_hull_meV_per_atom": 94, "magnetic_order": "none"}, "notes_on_the_results": {"notes": ["The plasma frequency is 4.51 eV in the ab plane and 5.14 along c, with a root mean square of 4.73. On their own k-mesh, these sums have 0.30 states per eV and atom at the Fermi level.", "The resistivity times λ is 14.3 × 10⁻¹⁶ Ω m² in the ab plane and 12.6 along c, with a harmonic mean of 13.6."]}, "run_times": {"this_property": ["r²SCAN single point with band energies, 3 runs (4 atoms, 864 k-points): from 9 s (bands at 147 k-points) to 15 s (bands at 320 k-points) on 4 vCPUs (AMD EPYC), summing to 37 s.", "BoltzTraP2, band interpolation and Boltzmann transport, 2 runs (4 atoms, 2 bands): 7 s (360 irreducible k-points) and 8 s (147 irreducible k-points) on 4 vCPUs (Intel Xeon).", "Together these used 3.5 vCPU-minutes."]}}